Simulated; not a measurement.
{"formula": "Tl2MnGeCl6", "space_group": "R-3", "property": "band gap", "method": {"name": "HSE06, without phonons or spin–orbit coupling, but for the values that name the coupling", "program": "dft", "known_error": "In our tests on 44 magnetic insulators of 3d metals, HSE06 missed the measured gap, mostly an edge of absorption, by 0.7 eV on average, and was usually too wide."}, "notes": ["Whether the gap is direct is judged in the zone of the magnetic cell, which is twice as large as the crystal's primitive cell and folds its bands.", "Excitations within a partly filled d shell can absorb light far below this gap.", "That is with the moments along c, and is only an estimate, since a magnet's band edges may be other states in the two methods.", "The remaining notes are on the crystal's structure and ground state.", "r²SCAN+U+rVV10 can choose the wrong magnetic order, or give one to a crystal that really has none."], "structure": {"cell": {"a": 7.232, "c": 17.236}, "sites": [["Tl", "6c", 0, 0, 0.2486], ["Mn", "3a", 0, 0, 0], ["Ge", "3b", 0, 0, 0.5], ["Cl", "18f", 0.0092, 0.4477, 0.749]], "relaxed_in": "r²SCAN+U+rVV10 (U = 1.7 eV on Mn)", "starting_structure": "a calculated one from the Alexandria database"}, "values": {"band_gap_eV": 3.59, "gap_type": "indirect", "least_direct_gap_eV": 3.69, "band_gap_with_spin_orbit_eV": 3.53, "sizes_of_the_largest_moments_within_atomic_spheres_μB": {"Mn": 4.46}}, "ground_state": {"method": "r²SCAN+U+rVV10", "program": "dft", "energy_above_hull_meV_per_atom": 41, "band_gap_eV": 3.0, "band_gap_with_spin_orbit_eV": 2.94, "magnetic_order": "antiferromagnetic"}, "notes_on_the_results": {"notes": ["The gap with spin–orbit coupling is HSE06's, less the 0.06 eV that the coupling takes from the gap in r²SCAN+U+rVV10 on this structure."]}, "run_times": {"this_property": ["HSE06 single point with band energies (20 atoms, 12 k-points, bands at 6 k-points, spin-polarised): 3.3 min on 16 vCPUs (Intel Xeon)."]}}